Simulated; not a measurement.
{"formula": "CuCrO2", "space_group": "R-3m", "property": "the electronic and static permittivities, Born charges and optical vibrations at Γ", "method": {"name": "the dielectric response, starting from the crystal as relaxed in r²SCAN", "program": "our DFT code", "run_in": "r²SCAN, with HSE06's ε∞", "by_quantity": ["birefringence: HSE06, on the structure from r²SCAN, of the electrons alone, at long wavelengths; in size", "electronic permittivity: HSE06, on the structure from r²SCAN", "refractive index: HSE06, on the structure from r²SCAN, of the electrons alone, at long wavelengths"], "in_general": "Perturbation theory gives the electronic permittivity and, except in most magnets, the Born charges. Where it can't take the ground state's functional, another stands in. Harmonic vibrations give the ions' part. Against measurements, r²SCAN's electronic permittivity was typically 5% off (HSE06's 2%), at worst 31% high or 66% low, and the top frequency 3%. Across 120 crystals, r²SCAN's static permittivity was typically 4% off below 20, and 21% above. Our DFT code gives the electrons' response and force constants. A repeat uses VASP. Our own scripts take slopes where runs give only forces or Berry phases, impose symmetry and sum rules, find the modes, and apply Gonze and Lee's formulas."}, "caution": "Some of these results are doubtful; see the notes after them.", "values": {"electronic_permittivity": "5.66 (in HSE06, on the structure from r²SCAN)", "static_permittivity": 8.6, "refractive_index": "2.38 (in HSE06, on the structure from r²SCAN)", "birefringence": "0.269 (in HSE06, on the structure from r²SCAN)", "lowest_optical_vibration_at_Γ_in_cm⁻¹": "144 (in r²SCAN)", "highest_vibration_at_Γ_without_the_longitudinal_shift_in_cm⁻¹": "700 (in r²SCAN)", "highest_vibration_at_Γ_with_the_longitudinal_shift_in_cm⁻¹": 769}, "structure": {"cell": {"a": 2.959, "c": 17.124}, "sites": [["Cu", "3a", 0, 0, 0], ["Cr", "3b", 0, 0, 0.5], ["O", "6c", 0, 0, 0.1073]], "relaxed_in": "r²SCAN", "starting_structure": "a measured one from the Crystallography Open Database"}, "notes_on_the_results": {"notes": ["Our DFT code calculated the vibrations at Γ and the Born charges in r²SCAN, from the forces and the Berry phases with atoms moved, for the relaxed crystal, in its magnetic order and averaged over that order's domains. Perturbation theory here doesn't take that functional with spin, so the electronic permittivity is HSE06's, on the same structure. The field's k-mesh was a little too coarse. So the response is corrected by half of the change that PBEsol+U shows from that mesh to a converged one, since HSE06's electronic permittivity changed by about that share in our tests. Uncorrected, its mean is 5.56. In our tests HSE06's electronic permittivity was 5% below the measured one in MnO, and 7 to 25% below PBEsol+U's in four oxides.", "Electronic permittivity ε∞, with the ions held: 6.08 in the plane of a and b and 4.83 along c, with a mean of 5.66. Well below the gap and above the vibrations, the mean gives a refractive index of 2.380, and the birefringence is 0.269, with the lower index for a field along c.", "Born charges in e, as means over directions: Cu +0.88 (principal values +0.59, +0.59 and +1.47), Cr +3.13 (principal values +2.04, +3.67 and +3.67), O −2.01 (principal values −2.13, −2.13 and −1.76).", "Static permittivity, with the ions free and the cell held: 9.84 in the plane of a and b and 6.04 along c, with a mean of 8.58. Of the 2.91 that the ions add to the mean, 2.50 comes from the vibration at 502 cm⁻¹ (kinetic energy 68% O and 32% Cr) and 0.40 from that at 688 cm⁻¹ (78% O and 12% Cr). The polar vibrations' mean frequency, weighted by what each adds and taken over inverse squares, is 519 cm⁻¹.", "Optical vibrations at Γ, without the longitudinal shift, in cm⁻¹: 144* (×2), 379*, 455 (×2), 502* (×2), 688*, 700. Those marked * are infrared-active. The lowest one's kinetic energy is 56% Cu, 33% Cr and 11% O, and the highest one's 100% O. With the field that a long polar wave brings, the highest frequency in any direction is 769 cm⁻¹, and that vibration's kinetic energy is 78% O and 13% Cr.", "For comparison, the crystal was relaxed again and calculated wholly in PBEsol, with a U of 2.8 eV on Cr. Its volume there is 0.1% smaller. That gives a mean electronic permittivity of 7.63 and a static one of 10.3, with the lowest vibration at 144 cm⁻¹."], "on_the_method": {"caveats": ["Our DFT code calculated the vibrations at Γ and the Born charges in r²SCAN, from the forces and the Berry phases with atoms moved, for the relaxed crystal, in its magnetic order and averaged over that order's domains. Perturbation theory here doesn't take that functional with spin, so the electronic permittivity is HSE06's, on the same structure. The field's k-mesh was a little too coarse. So the response is corrected by half of the change that PBEsol+U shows from that mesh to a converged one, since HSE06's electronic permittivity changed by about that share in our tests. Uncorrected, its mean is 5.56. In our tests HSE06's electronic permittivity was 5% below the measured one in MnO, and 7 to 25% below PBEsol+U's in four oxides."]}}, "run_times": {"this_calculation": ["Our DFT code, r²SCAN finite-difference Γ-point phonons with their ground state (16 atoms, 90 k-points, spin-polarised): 11 min on 16 vCPUs (AMD EPYC).", "Our DFT code, r²SCAN single point with Berry-phase polarisation, 13 runs (16 atoms, 150 k-points, spin-polarised): 55 s to 1.7 min each on 16 vCPUs, summing to 18 min.", "Our DFT code, HSE06 single point (16 atoms, 24 k-points, spin-polarised): 58 s on 16 vCPUs (AMD EPYC).", "Our DFT code, HSE06 DFPT permittivity and Born charges with their ground state (16 atoms, 24 k-points, spin-polarised): 17 min on 16 vCPUs (AMD EPYC).", "Our DFT code, PBEsol+U single point (16 atoms, 60 k-points, spin-polarised): 43 s on 4 vCPUs (Intel Xeon).", "Our DFT code, PBEsol+U single point, 2 runs (16 atoms, 240 k-points, spin-polarised): 16 to 17 s each on 16 vCPUs (AMD EPYC).", "Our DFT code, PBEsol+U single point with band energies, 6 runs (16 atoms, 240 k-points, spin-polarised): from 20 s (bands at 27 k-points) to 28 s (bands at 127 k-points) on 16 vCPUs (AMD EPYC), summing to 2.2 min.", "Our DFT code, PBEsol+U DFPT permittivity and Born charges with their ground state (16 atoms, 24 k-points, spin-polarised): 1.8 min on 16 vCPUs (Intel Xeon).", "Our DFT code, PBEsol+U DFPT permittivity and Born charges with their ground state (16 atoms, 90 k-points, 384-point k-mesh for the field's response in a reduced basis, spin-polarised): 2.0 min on 32 vCPUs (AMD EPYC).", "Our DFT code, PBEsol+U relaxation (16 atoms, 60 k-points, spin-polarised, 5 steps): 24 s on 16 vCPUs (AMD EPYC).", "Our DFT code, PBEsol+U DFPT Γ-point phonons, permittivity and Born charges with their ground state (16 atoms, 90 k-points, 384-point k-mesh for the field's response in a reduced basis, spin-polarised): 5.3 min on 32 vCPUs (AMD EPYC).", "Together these used 18 vCPU-hours."]}}